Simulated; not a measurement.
{"formula": "BaCuOsO5", "space_group": "C2/c", "property": "electric field gradients and quadrupole couplings", "method": {"name": "r²SCAN+U (U = 3 eV on Cu)", "program": "dft", "known_error": "These runs use the DFT code's usual PAW data, as the ground state did."}, "notes": ["The gradients are for atoms at rest. Vzz is the tensor's principal value of largest size. A coupling is the size of eQVzz/h, for the isotope's tabulated quadrupole moment Q (Stone, IAEA, INDC(NDS)-0833, 2021). A site's number counts its element's sites in the structure's order.", "Spin–orbit coupling is left out, which can move the gradients at and beside Os. In our tests it moved some heavy elements' by next to nothing, and Bi's in Bi₂Se₃ by over half.", "We haven't compared a gradient at Os with measurement, so the known error doesn't cover it.", "The gradients are those of the magnetic state, whose order, uneven filling of the orbitals or slight distortion can give a site a gradient or an asymmetry that the structure's symmetry forbids. Where it makes a site's atoms differ, the largest is given. An NQR line leaves out the hyperfine field of that order, which would split it.", "The gradient at Os depends on how its open d shell is filled, which spin–orbit coupling, left out here, can change. In our tests on four salts of Fe with nearly degenerate d orbitals, the splittings were mostly 1.6 to 3 times too large.", "The remaining notes are on the crystal's structure and ground state.", "r²SCAN+U can choose the wrong magnetic order, or give one to a crystal that really has none."], "caution": "Some of these results are doubtful; see the notes after them.", "values": {"sites": {"Ba": {"Vzz_1e21_V_per_m2": 13.1, "asymmetry": 0.62, "isotope": "137Ba", "quadrupole_coupling_size_MHz": 74.8, "highest_NQR_line_MHz": 39.7}, "Cu": {"Vzz_1e21_V_per_m2": -2.23, "asymmetry": 0.09, "isotope": "63Cu", "quadrupole_coupling_size_MHz": 11.9, "highest_NQR_line_MHz": 5.94}, "Os": {"Vzz_1e21_V_per_m2": -10.1, "asymmetry": 0.81, "Vzz_axis": "at 47° to its shortest bond (to O)", "isotope": "189Os", "quadrupole_coupling_size_MHz": 210, "highest_NQR_line_MHz": 116}, "O1": {"Vzz_1e21_V_per_m2": 8.41, "asymmetry": 0.16, "isotope": "17O", "quadrupole_coupling_size_MHz": 5.21, "highest_NQR_line_MHz": 1.55}, "O2": {"Vzz_1e21_V_per_m2": 4.35, "asymmetry": 0.66, "isotope": "17O", "quadrupole_coupling_size_MHz": 2.69, "highest_NQR_line_MHz": 0.753}, "O3": {"Vzz_1e21_V_per_m2": 5.11, "asymmetry": 0.13, "isotope": "17O", "quadrupole_coupling_size_MHz": 3.16, "highest_NQR_line_MHz": 0.946}}}, "structure": {"cell": {"a": 6.621, "b": 9.526, "c": 7.311, "beta": 107.98}, "sites": [["Ba", "4e", 0, 0.3395, 0.25], ["Cu", "4e", 0, 0.6859, 0.25], ["Os", "4a", 0, 0, 0], ["O", "4e", 0, 0.0527, 0.25], ["O", "8f", 0.0888, 0.1815, 0.585], ["O", "8f", 0.2144, 0.4395, 0.9371]], "relaxed_in": "r²SCAN+U (U = 3 eV on Cu)", "starting_structure": "a calculated one from the Alexandria database"}, "ground_state": {"method": "r²SCAN+U", "program": "dft", "energy_above_hull_meV_per_atom": 51, "magnetic_order": "antiferromagnetic"}, "notes_on_the_results": {"notes": ["At Os, a coarser mesh of k-points changes the gradient by 6%.", "At Ba, Cu, O1, O2 and O3, a coarser mesh of k-points may change the gradient by up to a quarter, or by 0.04 × 10²¹ V/m² where it is small.", "Where the asymmetry is near 1, Vzz's sign and axis say little.", "The remaining notes are on the crystal's structure and ground state.", "The crystal comes out as a metal with its U, which suits insulators: a U favours moments, and an order of charges or orbitals that would open a gap can be missed.", "Spin–orbit coupling takes the ground state's density of states at the Fermi level from 0.22 to 0.34 per eV per atom."]}, "run_times": {"this_property": ["r²SCAN+U single point with electric field gradients (32 atoms, 224 k-points, spin-polarised): 2.8 min on 16 vCPUs (Intel Xeon).", "r²SCAN+U single point with electric field gradients on a coarser k-mesh as a check (32 atoms, 120 k-points, spin-polarised): 52 s on 16 vCPUs (Intel Xeon).", "Together these used 58 vCPU-minutes."]}}